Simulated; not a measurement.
{"formula": "NiMnSbO6", "space_group": "P-31c", "property": "electric field gradients and quadrupole couplings", "method": {"name": "r²SCAN+U (U = 2.4 eV on Ni and 1.7 eV on Mn)", "program": "our DFT code", "known_error": "In our tests on 74 crystals, none a known magnet or with a U, 83 quadrupole couplings lay typically 10% from the measured ones, but small ones can be far off, and in four salts with nearly degenerate d orbitals Fe's Mössbauer splittings were mostly 1.6 to 3 times too large."}, "notes": ["The gradients are for atoms at rest. Vzz is the tensor's principal value of largest size. A coupling is the size of eQVzz/h, for the isotope's tabulated quadrupole moment Q (Stone, IAEA, INDC(NDS)-0833, 2021).", "Spin–orbit coupling is left out, which can move the gradients at and beside Sb. In our tests it moved some heavy elements' by next to nothing, and Bi's in Bi₂Se₃ by over half.", "The gradient at Ni is less sure than the known error says. In our repeats of gradients over 0.3 × 10²¹ V/m² that passed our other checks, our DFT code's and VASP's sizes differed by over a quarter at 17 of 48 sites of Ni and 12 of 44 of Ir, against 4% of all others.", "The gradients are those of the magnetic state, whose order, uneven filling of the orbitals or slight distortion can give a site a gradient or an asymmetry that the structure's symmetry forbids. Where it makes a site's atoms differ, the largest is given. An NQR line leaves out the hyperfine field of that order, which would split it.", "The remaining notes are on the crystal's structure and ground state.", "r²SCAN+U can choose the wrong magnetic order, or give one to a crystal that really has none."], "caution": "Some of these results are doubtful; see the notes after them.", "values": {"sites": {"Ni": {"Vzz_1e21_V_per_m2": 0.26, "asymmetry": 0.0, "isotope": "61Ni", "quadrupole_coupling_size_MHz": 1.01, "highest_NQR_line_MHz": 0.504}, "Mn": {"Vzz_1e21_V_per_m2": 0.99, "asymmetry": 0.0, "isotope": "55Mn", "quadrupole_coupling_size_MHz": 7.93, "highest_NQR_line_MHz": 2.38}, "Sb": {"Vzz_1e21_V_per_m2": 6.61, "asymmetry": 0.0, "Vzz_axis": "along c", "isotope": "121Sb", "quadrupole_coupling_size_MHz": 86.9, "highest_NQR_line_MHz": 26.1}, "O": {"Vzz_1e21_V_per_m2": -6.5, "asymmetry": 0.32, "isotope": "17O", "quadrupole_coupling_size_MHz": 4.02, "highest_NQR_line_MHz": 1.18}}}, "structure": {"cell": {"a": 5.031, "c": 8.563}, "sites": [["Ni", "2b", 0, 0, 0], ["Mn", "2c", "1/3", "2/3", 0.25], ["Sb", "2d", "2/3", "1/3", 0.25], ["O", "12i", 0.0134, 0.3553, 0.1296]], "relaxed_in": "r²SCAN+U (U = 2.4 eV on Ni and 1.7 eV on Mn)", "starting_structure": "a calculated one from the Alexandria database"}, "ground_state": {"method": "r²SCAN+U", "program": "our DFT code", "energy_above_hull_meV_per_atom": 154, "magnetic_order": "ferrimagnetic"}, "notes_on_the_results": {"notes": ["By Löwdin's projections, Sb's p orbital along the axis of Vzz holds 0.57 electrons, and the two across it 0.59 each on average. These counts move charge from anions to cations, so they compare only between sites with like neighbours, and to about 0.03 electron. In our tests an imbalance of under 0.2 electron followed the gradient poorly.", "At Ni, Mn and O, a coarser mesh of k-points may change the gradient by up to a quarter, or by 0.04 × 10²¹ V/m² where it is small.", "The remaining notes are on the crystal's structure and ground state.", "The Mn ions lie on a symmetry axis and, by a rough count from the net moment, may have their d level partly filled, and no run started from a Jahn–Teller distortion that alternates from ion to ion. So r²SCAN+U could have missed a gap that needs such a distortion, or an order of the orbitals or charges.", "The electrons with a U may settle in several states, and this is the lowest that a search found in this cell.", "The crystal comes out as a metal with its U, which suits insulators: a U favours moments, and an order of charges or orbitals that would open a gap can be missed."]}, "run_times": {"this_property": ["Our DFT code, r²SCAN+U single point with electric field gradients, 2 runs (18 atoms, spin-polarised): 33 s (600 k-points) and 54 s (1,296 k-points) on 16 vCPUs (AMD EPYC).", "Our DFT code, r²SCAN+U single point (18 atoms, 600 k-points, spin-polarised): 37 s on 16 vCPUs (AMD EPYC).", "Together these used 33 vCPU-minutes."]}}